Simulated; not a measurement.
{"formula": "Nd2Zr2O7", "space_group": "Fd-3m", "property": "sound speeds, the Debye temperature, and rough estimates of the thermal conductivity", "method": {"name": "Christoffel's equation for sound, starting from the crystal as relaxed in SCAN", "program": "VASP 6.6.1", "run_in": "SCAN", "by_quantity": ["Debye temperature, longitudinal speed of sound, transverse speed of sound: SCAN, from the elastic constants"], "in_general": "The elastic constants, from strained cells in the ground state's own method, give the speeds and the Debye temperature. Cahill's model gives the conductivity of a glass, and Slack's formula a rough one for the crystal, with no scattering calculated and the anharmonicity guessed from Poisson's ratio. In our test on 51 measured crystals, with r²SCAN's elastic constants, Slack's was typically off by a factor of 2.6, either way. The ground state's own program gives the stresses. Our own scripts fit the elastic constants to them, and apply the published formulas.", "caveats": ["Our PAW files hold the 4f electrons of Nd in the core, as those of a trivalent ion, so its 4f moments and levels are left out unless a method treats that shell by name."]}, "structure": {"origin_choice": 2, "cell": {"a": 10.69}, "sites": [["Nd", "16c", 0, 0, 0], ["Zr", "16d", 0.5, 0.5, 0.5], ["O", "8a", 0.125, 0.125, 0.125], ["O", "48f", 0.4156, 0.125, 0.125]], "relaxed_in": "SCAN", "starting_structure": "a measured one from the Crystallography Open Database"}, "values": {"longitudinal_sound_speed_of_a_polycrystal_in_km/s": 7.02, "shear_sound_speed_of_a_polycrystal_in_km/s": 3.89, "Debye_mean_of_the_sound_speeds_in_km/s": 4.33, "highest_sound_speed_in_any_direction_in_km/s": 7.04, "lowest_sound_speed_in_any_direction_in_km/s": 3.83, "acoustic_impedance_of_a_polycrystal_in_MRayl": 44.5, "Debye_temperature_from_the_elastic_constants_in_K": 536, "least_lattice_thermal_conductivity_at_300_K_by_Cahill's_model_in_W/(m_K)": 1.17, "lattice_thermal_conductivity_at_300_K_by_Slack's_formula_in_W/(m_K)": 9.7}, "notes_on_the_results": {"notes": ["Sound, from the elastic constants by VASP's SCAN: in a polycrystal 7.02 km/s lengthwise and 3.89 in shear, from a bulk modulus of 184 GPa, a shear modulus of 95.8 GPa and a density of 6.34 g/cm³. Its acoustic impedance is 44.5 MRayl.", "The three waves' speeds in km/s are 6.98, 3.92 and 3.92 along a. Over all directions they range from 3.83 to 7.04.", "Debye temperature: 536 K, from a mean speed of 4.33 km/s, which is over the single crystal's directions and weights the slowest waves most.", "Cahill's model gives 1.17 W/(m K) at 300 K for the conductivity that its lattice would have as a glass, which is roughly the least that it could have.", "Slack's formula gives 9.7 W/(m K) at 300 K, for 22 atoms in the primitive cell and a Grüneisen parameter of 1.65, which is only guessed from Poisson's ratio, 0.28. No scattering of phonons was calculated."]}, "run_times": {"this_calculation": ["The learned potential PET-OMat, finite-difference Hessian to precondition DFT's relaxation, 2 runs (22 atoms): 10 to 12 s each on 4 vCPUs (AMD EPYC).", "VASP, SCAN relaxation in a fixed cell for the elastic constants, 2 runs (22 atoms, 4×4×4 k-mesh): 8.9 min (3 steps) and 11 min (4 steps) on 16 vCPUs (AMD EPYC).", "Together these used 5.4 vCPU-hours."]}}